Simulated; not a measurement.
{"formula": "K2PaNpO6", "space_group": "Fm-3m", "property": "Mössbauer parameters", "of": {"nucleus": "237Np"}, "method": {"name": "r²SCAN", "program": "dft", "known_error": "In our tests its isomer shifts missed 6 measured ones by 6 mm/s on average, of a range of 92."}, "notes": ["The parameters are for atoms at rest. They are calculated with harder PAW data than usual. Velocities are for the γ ray of 59.54 keV. The coupling is eQVzz, for the ground level's tabulated quadrupole moment Q of +3886 mb (Stone, IAEA, INDC(NDS)-0833, 2021).", "The isomer shift is against NpAl₂, from the density at the nucleus by a straight line that is fitted to the measured shifts of 6 sites. So few sites, of which only one is in a metal, make the known error itself unsure. The one of Np(VI) was missed by 16 mm/s when it was left out of the fit. We haven't compared this nucleus's calculated couplings with measured ones.", "Spin–orbit coupling is left out, which can move the gradients at and beside Pa and Np. In our tests it moved some heavy elements' by next to nothing, and Bi's in Bi₂Se₃ by over half.", "The gradients are those of the magnetic state, whose order, uneven filling of the orbitals or slight distortion can give a site a gradient or an asymmetry that the structure's symmetry forbids.", "The remaining notes are on the crystal's structure and ground state.", "Few compounds of Pa have been made, so a missing competing phase is likelier than usual.", "A partly filled 5f shell has several states in r²SCAN, and a calculation can end in one that is up to 0.1 eV per atom above the lowest, with another gap and another ranking of the magnetic orders.", "The ground state's moments on neptunium are the spins alone, without the orbital moments that spin–orbit coupling brings. The real moments on neptunium, and their order, may be quite different, or they may vanish.", "r²SCAN puts the filled 5f levels of neptunium too high and the empty ones too low, so the real gap may be much wider than r²SCAN's, as it was by 1.5 to 2 eV in our tests of three dioxides.", "With spin–orbit coupling a gap in r²SCAN is usually too narrow, so it needn't be nearer the real one than the gap without.", "r²SCAN can choose the wrong magnetic order, or give one to a crystal that really has none."], "caution": "The crystal's structure or ground state is in some doubt; see the notes after the results.", "values": {"sites": {"Np": {"isomer_shift_mm_per_s": -38, "quadrupole_coupling_mm_per_s": null}}}, "structure": {"cell": {"a": 8.634}, "sites": [["K", "8c", 0.25, 0.25, 0.25], ["Pa", "4a", 0, 0, 0], ["Np", "4b", 0.5, 0.5, 0.5], ["O", "24e", 0.2517, 0, 0]], "relaxed_in": "r²SCAN", "starting_structure": "a calculated one from the Alexandria database"}, "ground_state": {"method": "r²SCAN", "program": "dft", "energy_above_hull_meV_per_atom": 19, "magnetic_order": "ferromagnetic", "kind_of_order_is_decided_in_this_method": false}, "notes_on_the_results": {"notes": ["At Np the calculation gives a quadrupole coupling eQVzz of +15.52 mm/s, from Vzz = +7.93 along ⟨111⟩ and η = 0, with Vzz in 10²¹ V/m².", "No quadrupole coupling is given as a value, since the f shell may be partly filled, and this calculation can't be relied on for which of its orbitals are filled.", "No hyperfine field is given, since at Np it usually comes mostly from the 5f electrons' orbital moment, which needs spin–orbit coupling.", "The structure's symmetry would allow no gradient at Np, but the calculated crystal lies slightly off that symmetry, by too little to be shown.", "The remaining notes are on the crystal's structure and ground state.", "The magnetic order is undecided, since the lowest states are too close to rank with confidence.", "The gap depends on the order: in r²SCAN and on the same k-points, another state, with opposed spins and no net moment, has a gap that is 0.17 eV wider.", "A distortion to a lower symmetry strains the crystal by up to 0.5%, which is averaged out in the structure that is given."]}, "run_times": {"this_property": ["r²SCAN single point with electric field gradients (10 atoms, 6×6×6 k-mesh, spin-polarised, 800 eV cutoff): 2.4 min on 4 vCPUs (Intel Xeon)."]}}